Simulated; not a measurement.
{"formula": "NaRaPO4", "space_group": "P3m1", "property": "spin–orbit splittings at the band edges", "method": {"name": "r²SCAN with spin–orbit coupling", "program": "dft", "known_error": "In our tests on 11 semiconductors with no atom heavier than tellurium, r²SCAN's split-off energies were typically 5% under the measured ones (in Carrier and Wei, arXiv:cond-mat/0403409), while its gaps are usually too narrow, and its spin splittings have had only one test against measurement (Sakano et al., arXiv:1205.3005)."}, "notes": ["The bands, and so the gap, were made self-consistent with spin–orbit coupling, with no atom moved.", "The remaining notes are on the crystal's structure and ground state.", "Rough estimates, from structures that learned potentials relaxed, put some other structures of this formula higher, and DFT didn't calculate them.", "Nearly all the compounds of Ra from which the hull is built are copies of like elements' compounds, so a missing competing phase is likelier than usual.", "The gap in r²SCAN is typically 20 to 30% too narrow, by our tests."], "structure": {"cell": {"a": 5.685, "c": 7.455}, "sites": [["Na", "1a", 0, 0, 0], ["Na", "1b", "1/3", "2/3", 0.2005], ["Ra", "1a", 0, 0, 0.4802], ["Ra", "1c", "2/3", "1/3", 0.8371], ["P", "1b", "1/3", "2/3", 0.71], ["P", "1c", "2/3", "1/3", 0.2674], ["O", "1b", "1/3", "2/3", 0.5048], ["O", "1c", "2/3", "1/3", 0.4729], ["O", "3d", 0.1857, 0.8143, 0.7839], ["O", "3d", 0.8135, 0.1865, 0.1917]], "relaxed_in": "r²SCAN", "starting_structure": "a guess, made by putting other elements into another crystal's structure, with its cell estimated from like compounds, by learned potentials and a fit to DFT's volumes"}, "values": {"r²SCAN_gap_without_the_coupling_eV": 5.13, "r²SCAN_gap_with_the_coupling_eV": 5.14, "valence_top_at": "Γ", "conduction_bottom_at": "Γ", "valence_spin_splitting_meV": 0, "valence_spin_splitting_coefficient_α_eV_Å": "under 0.05", "conduction_spin_splitting_meV": 0, "conduction_spin_splitting_coefficient_α_eV_Å": "under 0.05"}, "ground_state": {"method": "r²SCAN", "program": "dft", "energy_above_hull_meV_per_atom": 1, "magnetic_order": "none"}, "notes_on_the_results": {"notes": ["Without the coupling, neither edge is a threefold level that lies clear of the other bands, so no split-off energy is given.", "Spins at the valence edge: the band's two branches lie within 1 meV of each other. Near Γ they have no splitting that is linear in k, or one with a coefficient under 0.05 eV Å.", "Spins at the conduction edge: the band's two branches lie within 1 meV of each other. Near Γ they have no splitting that is linear in k, or one with a coefficient under 0.05 eV Å. The fit gives about 0.030, which is too small to be resolved here."]}, "run_times": {"this_property": ["r²SCAN+SOC single point with band energies (14 atoms, 48 k-points, with a search for the band edges over many further k-points): 1.7 min on 16 vCPUs (Intel Xeon)."]}}